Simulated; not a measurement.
{"formula": "Cu3Si", "space_group": "Pm-3n", "property": "electric field gradients and quadrupole couplings", "method": {"name": "r²SCAN", "program": "dft", "known_error": "In our tests on 74 crystals, 83 quadrupole couplings of various elements lay typically 10% from the measured ones, and within 25% four times in five, though small ones can be far off."}, "notes": ["The gradients are for atoms at rest. Vzz is the tensor's principal value of largest size. A coupling is the size of eQVzz/h, for the isotope's tabulated quadrupole moment Q (Stone, IAEA, INDC(NDS)-0833, 2021)."], "caution": "The crystal's structure or ground state is in some doubt; see the notes after the results.", "structure": {"cell": {"a": 4.552}, "sites": [["Cu", "6c", 0.25, 0, 0.5], ["Si", "2a", 0, 0, 0]], "relaxed_in": "r²SCAN", "starting_structure": "a calculated one from the Alexandria database"}, "values": {"sites": {"Cu": {"Vzz_1e21_V_per_m2": -4.58, "asymmetry": 0.0, "Vzz_axis": "along ⟨100⟩ (towards a neighbouring Cu)", "isotope": "63Cu", "quadrupole_coupling_size_MHz": 24.4, "highest_NQR_line_MHz": 12.2}, "Si": {"Vzz_1e21_V_per_m2": 0.0}}}, "ground_state": {"method": "r²SCAN", "program": "dft", "energy_above_hull_meV_per_atom": 73, "magnetic_order": "none"}, "notes_on_the_results": {"notes": ["Among the atoms of Cu, Vzz lies along 3 different directions.", "By Löwdin's projections, Cu's d orbitals hold 9.73 electrons, and dxy + dx²−y² − (dxz + dyz)/2 − dz² is −0.01, with z along the axis of Vzz. These counts move charge from anions to cations, so they compare only between sites with like neighbours, and to about 0.03 electron. A positive imbalance makes Vzz more positive, but uneven p orbitals, which aren't counted, often outweigh it.", "The remaining notes are on the crystal's structure and ground state.", "Another structure of this formula, one built by analogy in space group Pmmn, lies 60 meV per atom below the crystal."]}, "run_times": {"this_property": ["r²SCAN single point with electric field gradients, 2 runs (8 atoms): 12 s (2,048 k-points) and 22 s (4,394 k-points) on 4 vCPUs (Intel Xeon).", "r²SCAN single point (8 atoms, 11×11×11 k-mesh): 11 s on 4 vCPUs (Intel Xeon).", "Together these used 3.0 vCPU-minutes."]}}